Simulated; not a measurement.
{"series": "CH2C(O)CHCHCHCH*, on the clean faces of conductors", "what_changes": "the face", "about": "These values are gathered from the members' own records, and the series may have further members that aren't given here. A pair of members is compared in the methods that have both. The methods disagree on it if two put it in opposite orders, each by more than any stated margin, and it's otherwise too close to tell if one is within that margin. Signs are counted likewise. A percentage is null where the mean size is within the margin. Agreement between methods doesn't show that they're right.", "quantities": [{"quantity": "the energy of 6 CH4(g) + H2O(g) → CH2C(O)CHCHCHCH* + 10 H2(g), in eV", "methods_and_checks": ["Plane-wave PAW DFT. rev-vdW-DF2 made the structures and vibrations, from starts that learned potentials proposed, and r²SCAN+rVV10, optB88-vdW and RPBE are single points on those structures. optB88-vdW is close kin to rev-vdW-DF2, so their agreement shows little, and RPBE has no dispersion, so it binds large fragments too weakly. A star marks what is adsorbed. Each fragment is alone in its cell on a clean face, where a film that grows is crowded and rough. Energies are electronic, with no zero-point energy unless they say so. Against 9 binding energies of H, O and small molecules on Ru, Rh and Ir, derived from measurements, the mean absolute error was 0.33 eV (29% of the mean size) in rev-vdW-DF2, 0.49 (43%) in r²SCAN+rVV10, 0.33 (29%) in optB88-vdW and 0.29 (25%) in RPBE. In rev-vdW-DF2, all of them were too strong. RPBE's error is mostly that of NH₃ and two alkanes, which it binds too weakly or not at all. In rev-vdW-DF2, 7 differences between them of over 0.2 eV (0.61 on average) were 25% off, and 100% had the right sign. So rev-vdW-DF2 missed our pass mark (0.2 eV and 25%, with differences under 50% off and 85% right in sign). Trends between faces are barely tested. No measured case had a halogen, a precursor or a large ligand, or was on Mo or a compound."], "members": [{"member": "Ir(211)", "rev-vdW-DF2": 4.25, "r²SCAN+rVV10": 4.63, "optB88-vdW": 4.29, "RPBE": 6.84}, {"member": "Pt(111)", "rev-vdW-DF2": 5.67, "r²SCAN+rVV10": 6.09, "optB88-vdW": 5.71, "RPBE": 8.24}, {"member": "Rh(111)", "rev-vdW-DF2": 5.05, "r²SCAN+rVV10": 5.48, "optB88-vdW": 5.09, "RPBE": 7.81}], "agreement": {"margin": 0.05, "all methods but RPBE": {"on_each_member's_sign": {"agree": 3, "disagree": 0}, "on_each_pair's_order": {"agree": 3, "disagree": 0}}, "all methods": {"on_each_member's_sign": {"agree": 3, "disagree": 0}, "on_each_pair's_order": {"agree": 3, "disagree": 0}}, "r²SCAN+rVV10 against rev-vdW-DF2": {"on_each_member's_sign": {"agree": 3, "disagree": 0}, "on_each_pair's_order": {"agree": 3, "disagree": 0}, "mean_difference": 0.41, "mean_absolute_difference_as_percent_of_the_mean_size": 8.2, "mean_absolute_difference_in_changes_between_members_as_percent_of_their_mean_size": 3.5}, "optB88-vdW against rev-vdW-DF2": {"on_each_member's_sign": {"agree": 3, "disagree": 0}, "on_each_pair's_order": {"agree": 3, "disagree": 0}, "mean_difference": 0.04, "mean_absolute_difference_as_percent_of_the_mean_size": 0.8, "mean_absolute_difference_in_changes_between_members_as_percent_of_their_mean_size": 0.0}, "RPBE against rev-vdW-DF2": {"on_each_member's_sign": {"agree": 3, "disagree": 0}, "on_each_pair's_order": {"agree": 3, "disagree": 0}, "mean_difference": 2.64, "mean_absolute_difference_as_percent_of_the_mean_size": 52.9, "mean_absolute_difference_in_changes_between_members_as_percent_of_their_mean_size": 13.4}}}]}